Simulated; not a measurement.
{"formula": "Ba3YB9O18", "space_group": "P6_3/m", "property": "band gap under pressure", "method": {"name": "r²SCAN, from cells of slightly less and more volume with the shape and atoms relaxed, at 0 K", "program": "dft", "known_error": "In our tests of r²SCAN on nine mostly stiff crystals without moments, the gap's dE/d ln V was on average 1.0 eV from the measured one and its dE/dP 7 meV per GPa, though a soft crystal's error per GPa can be many times that."}, "notes": ["The remaining notes are on the crystal's structure and ground state.", "The gap in r²SCAN is typically 20 to 30% too narrow, by our tests."], "caution": "Some of these results are doubtful; see the notes after them.", "values": {"gap_slope_with_pressure_meV_per_GPa": 81.0, "gap_slope_with_log_volume_eV": -3.97, "least_direct_gap_slope_with_log_volume_eV": null, "hydrostatic_bulk_modulus_GPa": 49.0}, "structure": {"cell": {"a": 7.215, "c": 16.859}, "sites": [["Ba", "2a", 0, 0, 0.25], ["Ba", "4f", "1/3", "2/3", 0.1303], ["Y", "2b", 0, 0, 0], ["B", "6h", 0.4951, 0.1165, 0.25], ["B", "12i", 0.1647, 0.4495, 0.5824], ["O", "6h", 0.0814, 0.4143, 0.25], ["O", "6h", 0.458, 0.2905, 0.25], ["O", "12i", 0.0042, 0.2495, 0.5828], ["O", "12i", 0.1234, 0.62, 0.5816]], "relaxed_in": "r²SCAN", "starting_structure": "a measured one from the Crystallography Open Database"}, "ground_state": {"method": "r²SCAN", "program": "dft", "energy_above_hull_meV_per_atom": 8, "band_gap_eV": 5.99, "magnetic_order": "none"}, "notes_on_the_results": {"notes": ["With 2% less and more volume (steps of 0.02 in ln V), and the shape and atoms relaxed, the pressure changes by +1.03 and −0.93 GPa, which is a bulk modulus of 49.0 GPa. Each 1% of volume changes a by 0.14% and c by 0.73%.", "The r²SCAN gap changes by +81 meV when squeezed and by −77 meV when stretched, so dE/d ln V is −3.97 eV and dE/dP is 81.0 meV per GPa.", "The least direct gap changes by +81 meV when squeezed and by −102 meV when stretched. Those make no single slope. The squeezed side alone gives a dE/d ln V of −4.07 eV and the stretched side −5.09, and neither counts as a result."]}, "run_times": {"this_property": ["r²SCAN relaxation in a fixed cell, 5 runs (62 atoms, 75 k-points): from 22 s (2 steps) to 44 s (6 steps) on 16 vCPUs (AMD EPYC), summing to 2.6 min.", "r²SCAN single point with band energies, 3 runs (62 atoms, 32 k-points, bands at 16 k-points): 21 to 24 s each on 16 vCPUs (AMD EPYC), summing to 67 s.", "Together these used 59 vCPU-minutes."]}}